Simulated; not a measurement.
{"formula": "LiBa3SbO6", "space_group": "R-3c", "property": "orbital make-up of the electronic states", "method": {"name": "r²SCAN, with Löwdin's projections of the states", "program": "our DFT code", "known_error": "In our tests on 61 crystals, our DFT code and VASP agreed within 0.05 eV on a centre and 1 point on a share nine times in ten, but another choice of orbitals often changes a share by 10 to 60% of itself, and typically moves a centre by 0.1 eV, or by 0.3 for an early metal's d and 0.7 for a metal's p."}, "notes": ["Our DFT code projects the states on free atoms' orbitals, made orthogonal by Löwdin's method, and our own script averages over energy, so counts and shares are approximate.", "A shell's centre is the mean energy of the middle 80% of its filled states, over all its element's atoms, and its marks are the means around their 10% and 90% points. Its count includes its share of the bonds, so a formally empty shell has one too.", "What a shell has below the lowest energy that is counted, as in the 2s bands of N, O and F, is left out, so its count can be short.", "Energies are from the valence-band top, and states are counted down to −12 eV, or −17 for Ba 5p and Sb 5s. A shell may have gaps between its marks, so its centre is a mean and needn't be a level. Weight in a distant band can pull a mark far out, and the centre too.", "The shares of the highest filled and the lowest empty state are means over any states that are degenerate with them. Those within 0.3 eV can differ, since a flatter band nearby can outweigh that state.", "The empty d shell of Ba is projected on for the shares, and not for the counts.", "The d shell of Ba is wide enough to take in part of the neighbours' states, so its weight in the filled states can be too high.", "These states are calculated without spin–orbit coupling, which would split Ba 5p and Sb 5p.", "The remaining notes are on the crystal's structure and ground state.", "The gap in r²SCAN is typically 20 to 30% too narrow, by our tests."], "caution": "Some of these results are doubtful; see the notes after them.", "values": {"filled_shells": {"Ba 5p": {"electrons_per_atom": 5.9, "centre_eV": -10.58, "lower_mark_eV": -11.0, "upper_mark_eV": -9.4}, "Sb 5s": {"electrons_per_atom": 0.7, "centre_eV": -6.75, "lower_mark_eV": -8.0, "upper_mark_eV": -6.7}, "Sb 5p": {"electrons_per_atom": 1.1, "centre_eV": -3.53, "lower_mark_eV": -4.6, "upper_mark_eV": -3.4}, "O 2p": {"electrons_per_atom": 5.3, "centre_eV": -1.4, "lower_mark_eV": -4.1, "upper_mark_eV": -0.3}}, "shares_within_0.3_eV_of_the_valence_band_top_percent": {"O 2p": 95, "Ba 5d": 2, "the rest": 3}, "shares_within_0.3_eV_of_the_conduction_band_bottom_percent": {"Ba 5d": 22, "Sb 5s": 13, "O 2p": 11, "the rest": 54}, "shares_of_the_highest_filled_state_percent": {"O 2p": 97, "Ba 5d": 1, "the rest": 2}, "shares_of_the_lowest_empty_state_percent": {"Ba 5d": 18, "Sb 5s": 12, "O 2p": 9, "the rest": 62}}, "structure": {"cell": {"a": 10.302, "c": 11.564}, "sites": [["Li", "6a", 0, 0, 0.25], ["Ba", "18e", 0.3504, 0, 0.25], ["Sb", "6b", 0, 0, 0], ["O", "36f", 0.0174, 0.165, 0.3964]], "relaxed_in": "r²SCAN", "starting_structure": "a calculated one from the Open Quantum Materials Database"}, "ground_state": {"method": "r²SCAN", "program": "our DFT code", "energy_above_hull_meV_per_atom": 0, "magnetic_order": "none"}, "notes_on_the_results": {"notes": ["The highest energy at which Ba 5p holds most of the states is −10.11 eV, and the next band begins 3.25 eV above that.", "The rest of the states lies in shells that aren't named, such as most elements' outer s, or in no orbital, as between the atoms. At the conduction-band bottom it is so large that the named shells are a poor description. Most metals' empty p shells aren't projected on, so their neighbours' counts and shares take in part of that weight."]}, "run_times": {"this_property": ["Our DFT code, r²SCAN single point with density of states, 2 runs (22 atoms, 4×4×4 k-mesh, 8×8×8 k-mesh for the density of states): 29 to 31 s each on 16 vCPUs (Intel Xeon).", "Of these, the runs added for the analysis of the shells (methods run: r²SCAN) used 8.3 vCPU-minutes.", "Of these, the runs added for the analysis of the band edges (methods run: r²SCAN) used 7.7 vCPU-minutes.", "A calculation may also rest on runs that weren't added for it."]}}